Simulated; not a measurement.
{"reaction": "[CrO₂(OH)₂] + 2 H₂O + 3 H⁺ + 3 e⁻ ⇌ [Cr(OH)₃(H₂O)₃]", "what": "Reduction of Cr(VI) with only water's ligands, at a net charge of 0, to Cr(III), with a proton for each electron", "about": "An equilibrium in water at 25 °C and infinite dilution, of the sort that decides what wet etches, cleans and polishes dissolve and keep in solution. A complex here has one central atom, and is given in its lowest form found, with whatever number of bound waters that has. Ions and ligands are crossed to fill series, so many of these species would really precipitate, polymerise or react further, or form too slowly to be seen, and none of that is considered.", "series": ["Reduction of M(VI) with only water's ligands, at a net charge of 0, to M(III), with a proton for each electron", "Reduction of Cr(VI) with only water's ligands, at a net charge of q, to Cr(III), with a proton for each electron"], "method": {"solvent": "There are two models of the water, both inside a continuum. The fuller one gives each solute 12 explicit outer waters, beyond any that are bound to its centre. The other has no outer waters. The continuum has no hydrogen bonds, and hydrates small or highly charged ions too weakly, so without outer waters a reaction that neutralises charge is often too favourable by many powers of ten.", "structures": "The learned potential OrbMol-v2, with a cheap continuum and corrections from DFT, searched the number of bound waters, the donors, the protons' places, the shape and the conformation. The lowest forms were then relaxed in B3LYP-D4 by PySCF, in C-PCM water with SMD's radii, with def2-SVP on H to F, def2-TZVP on heavier atoms (less the main groups' f functions), and diffuse functions on N, chalcogens and halogens. They were ranked by their free energy in ωB97M-V, the main method, less 8 kJ/mol for each bound water, which is our estimate of its gain from outer waters. The lowest was given outer waters, as were any close second and any likely form with one or two more bound waters, which may last only among outer ones. The lowest of those was then taken, by that method and the potential's vibrations, or by DFT's own where those were in doubt. It's used in every method. The model with no outer waters uses the form from which that cluster was begun, which needn't be its own lowest. Except under its clusters, a species is described below as it is with no outer waters.", "outer_waters": "The learned potential searched about 250 arrangements of the outer waters on that form, and B3LYP-D4 relaxed the whole of the likeliest cluster in which the solute keeps its protons and ligands. Its vibrations are from one-sided differences of DFT's forces, less the potential's estimate of their anharmonic error. A solute X has the chemical potential of X(H₂O)₁₂, less that of (H₂O)₁₂ at a twelfth of the liquid's concentration. One minimum so stands for the liquid's many arrangements. Bound waters may come off as it relaxes, which leaves more than 12 outer ones, and those further ones are subtracted at water's own chemical potential. The solute's conformation isn't searched again among the waters, so it may keep an inner hydrogen bond that they would really open. A free ligand, or an ion with only water's ligands, usually has the mean of two or three independent searches. Any CCSD(T) value with outer waters is ωB97M-V's, plus what CCSD(T) changes in the reaction without them, in which each proton is for this counted as H₃O⁺ less H₂O. There is none if a species has another form among the waters.", "free_energies": "All methods share the terms for nuclear motion: a rigid rotor with B3LYP-D4's unscaled harmonic vibrations, from differences of its forces, with Grimme's free-rotor entropy for modes under about 100 cm⁻¹. Small imaginary wavenumbers, which waters' nearly free turns often give, count as real. The terms include the spin's multiplicity and the symmetry number, which for a complex and its clusters is that of its donors on the nearest ideal polyhedron, halved if it's chiral and its ligand isn't. A linear complex has the whole molecule's, if that is larger. Other forms, conformers and orbital degeneracy aren't counted. Solutes are at 1 mol/L, and water is the pure liquid.", "stand_ins": "So it searched again, with a closed-shell element standing in for the centre, for the outer waters of [CrO₂(OH)₂]. DFT relaxed both results with the real element, and the second was taken if it was clearly lower or a new form.", "energies": "Final energies are single points by PySCF, in the def2-TZVPD basis with density fitting, in SMD's continuum of water at 25 °C, with SMD18's radii for Br and I and at least 2 Å for each metal. Elements past Kr have def2's scalar-relativistic core potentials, and there is no other relativity, no spin–orbit coupling and no counterpoise correction. The second continuum is C-PCM, with 1.2 times the van der Waals radii (1.32 Å for H, and at least 2.4 Å for metals) and no surface tensions. The values in a vacuum are on the same structures. There most ions with two or more negative charges don't bind their last electrons, which only the basis holds in. Open shells are unrestricted. Several fillings of the centre's open shell were tried where its levels lie close.", "water": "With outer waters, a water molecule's chemical potential is the step from (H₂O)₁₂ to (H₂O)₁₃, by the means of about 16 searches of each. Without them, it's that of one molecule in the continuum, at 55.34 mol/L.", "electrons": "The electron is at the standard hydrogen electrode, with H₂ gas at 1 bar calculated in the same method.", "properties": "Charges, spins and Wiberg's bond orders are of ωB97M-V's orbitals in SMD, in intrinsic atomic orbitals that are built on the free atoms' Hartree–Fock orbitals. The frontier levels are that calculation's too, where the lowest empty one is often a diffuse state, and the dipole is about the centre of mass.", "tests": "Of 464 species that were searched again with twice the starts, 13 came out over 14 kJ/mol lower with outer waters, which is 2.5 powers of ten in a constant, and 13 as much higher. The largest fall was 25 kJ/mol. Of 925 searches of outer waters on ions that had several, 1 ended over 25 kJ/mol above their middle one, or the lower of two. Such a stray is left out, but wouldn't be noticed in a complex with a ligand, which nearly always has only one. In 189 reactions with no outer waters, ωB97M-V/def2-QZVPPD was 2.9 kJ/mol from the main method on average (4.2% of their free energies' mean size). In 189 reactions with no outer waters, ωB97M-V by Psi4 was 0.9 kJ/mol from the main method on average (1.3% of their free energies' mean size).", "runs": "The runs below include those on rival forms, whose warnings needn't apply to the forms that are used."}, "doubts": ["Some of these results are doubtful; see the notes after them."], "results": [{"model": "with 12 outer waters", "equation": "[CrO₂(OH)₂] + 2 H₂O + 3 H⁺ + 3 e⁻ ⇌ [Cr(OH)₃(H₂O)₃]", "known_error": "Against 76 potentials that were measured, or follow from measured constants, ωB97M-V's values with 12 outer waters were 0.20 V off on average (34% of their mean size), with a mean error of +0.12. The other methods' average misses were: PBE0-D3(BJ) 0.19, r²SCAN-D4 0.31, CCSD(T) 0.08 (on 12). Between like-charged cases that differ only in the ion or the ligand, the 104 changes were off by 35% of their measured mean size, and 96% of the 83 of 0.2 V or more had the right sign. Within one oxidation state, the 46 changes were off by 14% of their measured mean size, and 100% of the 35 of 0.2 V or more had the right sign. The check of ωB97M-V, whose marks were 0.3 V, 50% and 85%, was passed. For the 4 with this case's charges, the mean error was +0.08. For the 2 with this ion, the mean error was +0.54. For the 47 with only water's ligands, the mean error was +0.14, with a standard deviation of 0.27.", "scatter": "Independent searches of one solute's outer waters scatter by about 6 kJ/mol, which here is a standard deviation of about 0.02 in the value.", "standard potential against the hydrogen electrode, in V": {"ωB97M-V": 1.59, "PBE0-D3(BJ)": 1.4, "r²SCAN-D4": 0.9}, "agreement": "The 3 methods agree in sign, and span 0.69, or 43% of ωB97M-V's value. They share the structures and the model of the water, whose errors aren't in that spread."}, {"model": "with no outer waters", "equation": "[CrO₂(OH)₂] + 2 H₂O + 3 H⁺ + 3 e⁻ ⇌ [Cr(OH)₃(H₂O)₃]", "known_error": "Against 76 potentials that were measured, or follow from measured constants, ωB97M-V's values with no outer waters were 0.47 V off on average (83% of their mean size), with a mean error of +0.43. The other methods' average misses were: PBE0-D3(BJ) 0.36, r²SCAN-D4 0.27, LC-ωPBE-D3(BJ) 0.44, CCSD(T) 0.29 (on 12). Between like-charged cases that differ only in the ion or the ligand, the 104 changes were off by 29% of their measured mean size, and 99% of the 83 of 0.2 V or more had the right sign. Within one oxidation state, the 46 changes were off by 18% of their measured mean size, and 100% of the 35 of 0.2 V or more had the right sign. The check of ωB97M-V, whose marks were 0.3 V, 50% and 85%, was missed. For the 4 with this case's charges, the mean error was +0.25. For the 2 with this ion, the mean error was +0.24. For the 47 with only water's ligands, the mean error was +0.43, with a standard deviation of 0.37.", "standard potential against the hydrogen electrode, in V": {"ωB97M-V": 1.33, "PBE0-D3(BJ)": 1.15, "r²SCAN-D4": 0.64, "LC-ωPBE-D3(BJ)": 1.23}, "agreement": "The 4 methods agree in sign, and span 0.69, or 52% of ωB97M-V's value. They share the structures and the model of the water, whose errors aren't in that spread.", "in_another_continuum": {"ωB97M-V in C-PCM": 1.26}}], "change_per_unit_of_pH_V": -0.059, "free_energy's_parts_kJ_per_mol, with H₂ as the reductant": {"ωB97M-V energy in a vacuum": -447.3, "ωB97M-V SMD solvation": -68.0, "B3LYP-D4 nuclear motion, with spin and symmetry": 130.8, "total with no outer waters": -384.4, "ωB97M-V change to the model with outer waters": -75.3, "total with 12 outer waters": -459.8}, "species": [{"species": "[CrO₂(OH)₂]", "spin": "singlet", "coordination_number": 4, "shape": "tetrahedral", "bonds_to_the_centre": [{"donor": "O", "B3LYP-D4_lengths_Å": [1.563, 1.567], "ωB97M-V_bond_orders": [1.8, 1.78]}, {"donor": "OH", "B3LYP-D4_lengths_Å": [1.745, 1.745], "ωB97M-V_bond_orders": [0.86, 0.86]}], "ωB97M-V_charges_e": {"Cr": 1.5, "OH, on average": -0.29, "O, on average": -0.46}, "most_positive_proton": {"on": "O", "ωB97M-V_charge_e": 0.434, "B3LYP-D4_bond_length_Å": 0.977}, "ωB97M-V_levels_eV": {"highest filled": -11.631, "lowest empty": -1.457}, "ωB97M-V_dipole_D": 4.9, "ωB97M-V_SMD_solvation_energy_kJ_per_mol": -52.8, "B3LYP-D4_zero_point_energy_kJ_per_mol": 88.1, "symmetry_number": 2, "searched": {"relaxations by the learned potential": 264, "constitutions ranked by DFT": 10, "forms that DFT began to relax": 7}, "B3LYP-D4_harmonic_wavenumbers_cm⁻¹": "239 250 296 315 342 346 389 722 733 780 794 1060 1065 3694 3702", "B3LYP-D4_atoms_Å": "Cr 0.000 0.000 0.000; O -0.472 1.664 -0.236; O -0.252 -0.817 -1.308; O 1.517 -0.015 0.395; O -0.900 -0.699 1.322; H -1.195 1.813 -0.876; H -1.735 -1.142 1.074", "its_clusters_with_outer_waters": [{"hydrogen_bonds_given_to_the_outer_waters": 2, "hydrogen_bonds_taken_from_them": 3, "ωB97M-V_charge_on_them_e": 0.17, "B3LYP-D4_bonds_to_the_centre_Å": {"O": [1.57, 1.574], "OH": [1.712, 1.745]}, "ωB97M-V_chemical_potential_less_that_with_no_outer_waters_kJ_per_mol": 12.2}, {"hydrogen_bonds_given_to_the_outer_waters": 2, "hydrogen_bonds_taken_from_them": 3, "ωB97M-V_charge_on_them_e": 0.18, "B3LYP-D4_bonds_to_the_centre_Å": {"O": [1.571, 1.579], "OH": [1.722, 1.729]}, "ωB97M-V_chemical_potential_less_that_with_no_outer_waters_kJ_per_mol": 8.1}], "the_first_cluster's_B3LYP-D4_atoms_Å": "Cr 0.000 0.000 0.000; O -0.004 1.539 -0.749; O -0.033 -1.116 -1.104; O 1.268 -0.135 0.922; O -1.415 -0.167 1.007; H -0.455 1.606 -1.704; H -2.263 -0.455 0.507; O 3.331 2.503 1.763; H 3.943 3.236 1.928; H 2.494 2.932 1.439; O -3.460 -1.022 -0.306; H -3.401 -2.001 -0.106; H -4.321 -0.727 0.029; O -0.670 3.646 3.030; H -0.955 2.716 3.215; H -1.490 4.127 2.839; O 2.565 -2.125 -2.826; H 3.419 -2.425 -3.172; H 2.681 -1.154 -2.685; O -2.983 -3.570 0.336; H -3.721 -4.088 0.691; H -2.398 -3.381 1.112; O 2.827 0.591 -2.386; H 3.364 0.689 -1.559; H 3.352 1.019 -3.078; O -1.074 1.637 -3.010; H -1.775 0.923 -3.002; H -1.550 2.474 -3.132; O -2.838 -0.372 -2.925; H -3.109 -0.603 -2.005; H -3.665 -0.220 -3.405; O -1.327 1.031 3.512; H -2.181 0.915 3.956; H -1.427 0.584 2.643; O -1.268 -2.733 2.325; H -1.641 -2.713 3.220; H -1.251 -1.798 2.040; O 4.283 0.735 -0.081; H 5.204 0.982 -0.254; H 3.956 1.401 0.577; O 1.024 3.606 0.861; H 0.653 2.938 0.249; H 0.394 3.628 1.622"}, {"species": "[Cr(OH)₃(H₂O)₃]", "spin": "quartet", "spins_tried": ["quartet"], "ωB97M-V_⟨S²⟩": 3.771, "coordination_number": 6, "shape": "octahedral", "opposite_each_other": ["H₂O and OH", "H₂O and OH", "H₂O and OH"], "bonds_to_the_centre": [{"donor": "OH", "B3LYP-D4_lengths_Å": [1.907, 1.907, 1.907], "ωB97M-V_bond_orders": [0.58, 0.58, 0.58]}, {"donor": "H₂O", "B3LYP-D4_lengths_Å": [2.141, 2.144, 2.147], "ωB97M-V_bond_orders": [0.22, 0.22, 0.22]}], "ωB97M-V_charges_e": {"Cr": 1.5, "OH, on average": -0.63, "H₂O, on average": 0.13}, "ωB97M-V_spin_on_the_centre": 2.89, "most_positive_proton": {"on": "O", "ωB97M-V_charge_e": 0.433, "B3LYP-D4_bond_length_Å": 0.972}, "ωB97M-V_levels_eV": {"highest filled": -9.381, "lowest empty": 0.601}, "ωB97M-V_dipole_D": 8.98, "ωB97M-V_SMD_solvation_energy_kJ_per_mol": -182.4, "B3LYP-D4_zero_point_energy_kJ_per_mol": 294.0, "symmetry_number": 3, "searched": {"relaxations by the learned potential": 264, "constitutions ranked by DFT": 7, "forms that DFT began to relax": 7}, "B3LYP-D4_harmonic_wavenumbers_cm⁻¹": "59i 77 110 132 141 149 155 162 164 183 192 204 228 232 235 300 302 329 450 464 466 519 524 559 592 608 613 714 718 735 1578 1581 1582 3741 3742 3746 3802 3804 3805 3814 3816 3819", "B3LYP-D4_atoms_Å": "Cr 0.000 0.000 0.000; O 1.364 1.306 0.267; O -1.756 -1.223 -0.079; O 0.068 -0.629 2.048; O 1.156 -1.474 -0.359; O -1.362 1.504 0.700; O -0.370 0.433 -1.820; H 2.232 0.985 -0.017; H -2.090 -1.337 -0.984; H -1.629 -2.124 0.263; H 0.378 0.058 2.662; H 0.670 -1.380 2.181; H 1.285 -1.601 -1.310; H -0.911 2.299 1.030; H -1.959 1.229 1.415; H 0.276 1.060 -2.174", "its_clusters_with_outer_waters": [{"hydrogen_bonds_given_to_the_outer_waters": 8, "hydrogen_bonds_taken_from_them": 7, "ωB97M-V_charge_on_them_e": -0.14, "B3LYP-D4_bonds_to_the_centre_Å": {"OH": [1.949, 1.951, 1.951], "H₂O": [2.055, 2.063, 2.115]}, "ωB97M-V_chemical_potential_less_that_with_no_outer_waters_kJ_per_mol": -49.2}, {"hydrogen_bonds_given_to_the_outer_waters": 7, "hydrogen_bonds_taken_from_them": 6, "ωB97M-V_charge_on_them_e": -0.08, "B3LYP-D4_bonds_to_the_centre_Å": {"OH": [1.941, 1.955, 1.957], "H₂O": [2.061, 2.079, 2.082]}, "ωB97M-V_chemical_potential_less_that_with_no_outer_waters_kJ_per_mol": -49.2}, {"hydrogen_bonds_given_to_the_outer_waters": 9, "hydrogen_bonds_taken_from_them": 7, "ωB97M-V_charge_on_them_e": -0.14, "B3LYP-D4_bonds_to_the_centre_Å": {"OH": [1.939, 1.954, 1.955], "H₂O": [2.058, 2.078, 2.112]}, "ωB97M-V_chemical_potential_less_that_with_no_outer_waters_kJ_per_mol": -42.9}], "the_first_cluster's_B3LYP-D4_atoms_Å": "Cr 0.000 0.000 0.000; O 1.270 1.395 0.496; O -1.445 -1.421 -0.386; O -0.015 -0.784 1.964; O 1.427 -1.255 -0.440; O -1.453 1.267 0.709; O -0.155 0.622 -1.841; H 2.181 1.127 0.277; H -2.314 -1.094 -0.735; H -1.179 -2.164 -0.986; H 0.414 -0.140 2.586; H 0.511 -1.632 1.997; H 1.352 -1.621 -1.332; H -1.627 2.100 0.191; H -2.346 0.902 0.961; H 0.463 1.350 -2.004; O 3.758 -0.002 -0.276; H 4.202 -0.326 0.521; H 2.927 -0.557 -0.354; O -1.866 3.490 -0.759; H -2.130 2.980 -1.555; H -0.895 3.654 -0.862; O -0.691 -3.377 -2.105; H -1.439 -3.727 -2.614; H -0.240 -2.720 -2.703; O 1.448 -2.993 1.546; H 0.847 -3.705 1.229; H 1.572 -2.433 0.726; O 0.867 3.658 -0.823; H 1.251 4.386 -0.311; H 1.048 2.826 -0.288; O -2.482 1.503 -2.630; H -2.498 1.569 -3.596; H -1.568 1.143 -2.384; O 1.143 1.346 3.138; H 2.028 1.225 3.510; H 1.282 1.491 2.153; O -3.856 0.261 1.355; H -4.023 -0.086 0.453; H -3.504 -0.499 1.876; O -3.798 -0.460 -1.332; H -4.317 -1.040 -1.909; H -3.441 0.267 -1.908; O 0.496 -1.377 -3.461; H 0.225 -0.577 -2.916; H 0.177 -1.210 -4.359; O -0.276 -4.802 0.278; H -0.353 -4.347 -0.589; H 0.129 -5.659 0.075; O -2.527 -1.618 2.871; H -1.632 -1.344 2.562; H -2.616 -2.540 2.586"}], "notes_on_the_results": {"doubts": ["[CrO₂(OH)₂]: Other clusters with outer waters were dropped as DFT relaxed them (in 6 attempts, a hydroxide or hydronium ion split off), so any that lasted may be untypical."]}, "run_times": ["a search by a learned potential (OrbMol-v2, with a cheap continuum), with single points by B3LYP-D4 in C-PCM water in PySCF, 3 runs (3 to 16 atoms): 18 to 224 s each on 8 vCPUs (AMD EPYC).", "relaxation of the likeliest forms by B3LYP-D4 in C-PCM water, in PySCF, 3 runs (3 to 10 atoms): 17 to 197 s each on 4 vCPUs (AMD EPYC).", "a search by a learned potential (OrbMol-v2, with a cheap continuum), with single points and forces by B3LYP-D4 in C-PCM water in PySCF, 2 runs (13 to 16 atoms): 96 to 223 s each on 8 vCPUs (AMD EPYC, Intel Xeon).", "vibrations by B3LYP-D4 in C-PCM water, in PySCF, 3 runs (2 to 7 atoms): 5 to 105 s each on 4 vCPUs (AMD EPYC).", "def2-TZVPD single points in PySCF, in four functionals in SMD water, and in ωB97M-V also in C-PCM and a vacuum, 7 runs (2 to 16 atoms): 5 to 474 s each on 4 vCPUs (AMD EPYC).", "a search for forms with more bound waters by a learned potential (OrbMol-v2, with a cheap continuum), with single points by B3LYP-D4 in C-PCM water in PySCF (10 atoms): 20 s on 8 vCPUs (AMD EPYC).", "a search of outer waters by a learned potential (OrbMol-v2, with a cheap continuum), 6 runs (43 to 52 atoms): 416 to 1,014 s each on 32 vCPUs (AMD EPYC, Intel Xeon).", "relaxation with outer waters by B3LYP-D4 in C-PCM water, in PySCF, 9 runs (43 to 52 atoms): 967 to 2,884 s each on 16 vCPUs (AMD EPYC, Intel Xeon).", "a search of outer waters by a learned potential (OrbMol-v2, with a cheap continuum), with a closed-shell stand-in for the centre, 3 runs (43 atoms): 817 to 998 s each on 32 vCPUs (AMD EPYC).", "vibrations with outer waters by B3LYP-D4 in C-PCM water, in PySCF, 11 runs (43 to 52 atoms): 1,371 to 2,006 s each on 32 vCPUs (AMD EPYC, Intel Xeon).", "def2-TZVPD single points in PySCF, in three functionals in SMD water, 5 runs (43 to 52 atoms): 872 to 1,694 s each on 16 vCPUs (AMD EPYC, Intel Xeon).", "relaxation of the likeliest forms by B3LYP-D4 in C-PCM water, in PySCF, 2 runs (13 to 16 atoms): 128 to 704 s each on 8 vCPUs (AMD EPYC).", "vibrations by B3LYP-D4 in C-PCM water, in PySCF (16 atoms): 231 s on 16 vCPUs (Intel Xeon).", "relaxation by B3LYP-D4 in C-PCM water, in PySCF (2 atoms): 17 s on 4 vCPUs (AMD EPYC)."]}